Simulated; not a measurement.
{"formula": "PON", "space_group": "I2_12_12_1", "property": "piezoelectric response", "method": {"name": "r²SCAN, from the Berry phases and stresses of strained cells, the Born charges and the vibrations at Γ, at 0 K", "program": "dft", "known_error": "In our tests of r²SCAN on three crystals like wurtzite, d₃₃ was 2 to 20% from the measured one, and a soft crystal's coefficients, or those whose electrons' and atoms' parts largely cancel, can be much further off."}, "notes": ["The coefficients are the independent ones of one domain, in Voigt's notation, with x along a and y in the plane of a and b. e is for a held strain, and d for a free crystal. Both change sign in the inverted crystal.", "The remaining notes are on the crystal's structure and ground state.", "The gap in r²SCAN is typically 20 to 30% too narrow, by our tests."], "structure": {"cell": {"a": 4.449, "b": 4.777, "c": 7.024}, "sites": [["P", "4c", 0, 0.25, 0.1391], ["O", "4b", 0.25, 0.3749, 0], ["N", "4a", 0.144, 0, 0.25]], "relaxed_in": "r²SCAN", "starting_structure": "a calculated one from the Materials Project"}, "values": {"largest_longitudinal_e_C_per_m2": 0.25, "largest_longitudinal_d_pC_per_N": 2.2, "largest_shear_d_pC_per_N": 8.0, "size_of_hydrostatic_d_pC_per_N": 0.0, "largest_longitudinal_g_mV_m_per_N": 40.5, "largest_thickness_coupling_k2_percent": 0.7, "largest_shear_thickness_coupling_k2_percent": 2.4, "largest_clamped_film_e31f_C_per_m2": 0.42, "largest_harvesting_figure_GPa": 3.2, "e_C_per_m2": {"e14": -0.08, "e25": -0.15, "e36": -0.42}, "d_pC_per_N": {"d14": -1.2, "d25": -2.1, "d36": -8.0}, "elastic_constants_GPa": {"C11": 135, "C12": -33.5, "C13": 52.3, "C22": 145, "C23": 39.7, "C33": 162, "C44": 62.2, "C55": 71.0, "C66": 52.8}}, "ground_state": {"method": "r²SCAN", "program": "dft", "energy_above_hull_meV_per_atom": 0, "magnetic_order": "none"}, "notes_on_the_results": {"notes": ["The longitudinal e is largest in size along (x, y, z) = (0.58, 0.58, 0.58), at −0.25 C/m². Of that, +0.42 comes from the electrons with the atoms held, and −0.67 from the atoms' shifts.", "A plate's most nearly longitudinal thickness vibration has a coupling k² of up to 0.7%, with the plate's normal along (x, y, z) = (0.61, 0.61, 0.50). Along it, the static permittivity with the cell held is 5.9, and the stiffness against stretching is 137 GPa. A shear thickness vibration's k² is up to 2.4%, with the normal along (x, y, z) = (0.00, 0.74, 0.68). Its motion is along (x, y, z) = (1.00, 0.00, 0.00), with an e of 0.29 C/m² in size and a stiffness at zero field of 61.1 GPa. The static permittivity along that normal is 6.2.", "In a film that its substrate holds in the plane, the transverse coefficient e₃₁,f, which is the charge on its faces for a stretch in the plane, is up to 0.42 C/m² in size, with the film's normal along c. With that normal, e₃₁,f is −0.42 C/m² for a stretch along (x, y, z) = (0.71, 0.71, 0.00), against +0.42 for one across that. Of the −0.42, +0.51 comes from the electrons with the atoms held, and −0.93 from the atoms' shifts, to which the vibration at 973 cm⁻¹ (84% O and 13% P, by kinetic energy) gives −0.69. The harvesting figure e₃₁,f²/ε is up to 3.2 GPa, with the normal along c, where the film's relative permittivity is 6.4.", "In size, the largest longitudinal d is 2.2 pC/N, along (x, y, z) = (0.58, 0.58, 0.58). The largest voltage coefficient g of a plate with electrodes on its faces, which is d over the free crystal's permittivity, both along its normal, is 40.5 mV m/N, along (x, y, z) = (0.59, 0.59, 0.56). The largest shear coefficient of any cut is 8.0 pC/N in size, with the field along c, and the shear in the plane normal to the field. The crystal isn't polar, so an equal pressure on all sides gives no polarisation."]}, "run_times": {"this_property": ["r²SCAN DFPT Γ-point phonons, permittivity and Born charges with their ground state (6 atoms, 5×5×5 k-mesh, further k-points of its own for the field's response): 19 s on 4 vCPUs (AMD EPYC).", "r²SCAN single point with Berry-phase polarisation, 7 runs (6 atoms, 6×6×6 k-mesh): 6 to 8 s each on 4 vCPUs (AMD EPYC), summing to 53 s.", "Together these used 4.8 vCPU-minutes."]}}